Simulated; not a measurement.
{"formula": "BaTiO3", "space_group": "P2_1/m", "property": "infrared spectrum", "method": {"name": "r²SCAN, from the harmonic vibrations at Γ and the Born charges", "program": "dft", "known_error": "In our tests of r²SCAN on 200 measured infrared and Raman lines of 41 crystals, half of the frequencies were within 1.6% and nine in ten within 7%, soft ones worst, but no intensity was compared with a measurement."}, "notes": ["By symmetry, the optical modes are 9Ag + 6Bg, seen in Raman spectra alone; and 5Au + 7Bu, seen in infrared spectra alone.", "Only a few kinds of bond are examined in naming a mode's motion, so it may also stretch others.", "The lines are at their harmonic, transverse frequencies. Stability away from Γ wasn't calculated. Intensities are areas, averaged over directions and for a mole of the formula as it's written. A relative one has the largest as 100, and is null where symmetry forbids the line. Brackets give the direction of the field that is absorbed. Only the main shares of the kinetic energy are given.", "The remaining notes are on the crystal's structure and ground state.", "The crystal lies 74 meV per atom above another structure of this formula, a measured one (COD 9016624) in space group R3m.", "In a wide-gap oxide of Ti, V, Nb, Ta, Mo or W, the gap in r²SCAN is typically 0 to 15% below the measured edge of absorption, by our tests."], "structure": {"cell": {"a": 5.666, "b": 5.338, "c": 6.727, "beta": 109.06}, "sites": [["Ba", "2e", 0.0494, 0.25, 0.252], ["Ti", "2e", 0.4199, 0.25, 0.9082], ["O", "2e", 0.183, 0.25, 0.6616], ["O", "4f", 0.3151, 0.5022, 0.0636]], "relaxed_in": "r²SCAN", "starting_structure": "a calculated one from the Alexandria database"}, "values": {"infrared_active_lines": 12, "strongest_line_cm-1": 397, "its_intensity_km_per_mol": 1430, "total_intensity_km_per_mol": 4088, "highest_polar_longitudinal_frequency_cm-1": 866, "lines": [{"frequency_cm-1": 46, "symmetry": "Au (∥ b)", "relative_intensity": 5, "raman_active": false, "kinetic_energy": "O 65%, Ba 24%"}, {"frequency_cm-1": 80, "symmetry": "Bg", "relative_intensity": null, "raman_active": true, "kinetic_energy": "Ba 97%"}, {"frequency_cm-1": 92, "symmetry": "Ag", "relative_intensity": null, "raman_active": true, "kinetic_energy": "Ba 78%, O 19%"}, {"frequency_cm-1": 110, "symmetry": "Ag", "relative_intensity": null, "raman_active": true, "kinetic_energy": "Ba 68%, O 24%"}, {"frequency_cm-1": 148, "symmetry": "Au (∥ b)", "relative_intensity": 0, "raman_active": false, "kinetic_energy": "O 62%, Ti 21%, Ba 17%"}, {"frequency_cm-1": 150, "symmetry": "Ag", "relative_intensity": null, "raman_active": true, "kinetic_energy": "Ba 52%, O 38%"}, {"frequency_cm-1": 159, "symmetry": "Bg", "relative_intensity": null, "raman_active": true, "kinetic_energy": "O 100%"}, {"frequency_cm-1": 161, "symmetry": "Bu (⊥ b)", "relative_intensity": 10, "raman_active": false, "kinetic_energy": "Ba 40%, O 34%, Ti 25%"}, {"frequency_cm-1": 164, "symmetry": "Bu (⊥ b)", "relative_intensity": 11, "raman_active": false, "kinetic_energy": "Ba 41%, O 33%, Ti 27%"}, {"frequency_cm-1": 198, "symmetry": "Bg", "relative_intensity": null, "raman_active": true, "kinetic_energy": "O 92%"}, {"frequency_cm-1": 227, "symmetry": "Ag", "relative_intensity": null, "raman_active": true, "kinetic_energy": "Ti 50%, O 49%"}, {"frequency_cm-1": 258, "symmetry": "Bu (⊥ b)", "relative_intensity": 1, "raman_active": false, "kinetic_energy": "O 91%"}, {"frequency_cm-1": 284, "symmetry": "Ag", "relative_intensity": null, "raman_active": true, "kinetic_energy": "Ti 60%, O 38%"}, {"frequency_cm-1": 314, "symmetry": "Au (∥ b)", "relative_intensity": 0, "raman_active": false, "kinetic_energy": "O 93%"}, {"frequency_cm-1": 344, "symmetry": "Ag", "relative_intensity": null, "raman_active": true, "kinetic_energy": "O 67%, Ti 33%"}, {"frequency_cm-1": 397, "symmetry": "Au (∥ b)", "relative_intensity": 100, "raman_active": false, "kinetic_energy": "O 70%, Ti 29%", "motion": "stretches Ti–O"}, {"frequency_cm-1": 418, "symmetry": "Bg", "relative_intensity": null, "raman_active": true, "kinetic_energy": "O 74%, Ti 26%", "motion": "stretches Ti–O"}, {"frequency_cm-1": 431, "symmetry": "Au (∥ b)", "relative_intensity": 26, "raman_active": false, "kinetic_energy": "O 90%", "motion": "stretches Ti–O"}, {"frequency_cm-1": 442, "symmetry": "Bu (⊥ b)", "relative_intensity": 1, "raman_active": false, "kinetic_energy": "O 83%, Ti 17%"}, {"frequency_cm-1": 461, "symmetry": "Bg", "relative_intensity": null, "raman_active": true, "kinetic_energy": "O 57%, Ti 42%"}, {"frequency_cm-1": 558, "symmetry": "Ag", "relative_intensity": null, "raman_active": true, "kinetic_energy": "O 96%", "motion": "stretches Ti–O"}, {"frequency_cm-1": 588, "symmetry": "Bu (⊥ b)", "relative_intensity": 51, "raman_active": false, "kinetic_energy": "O 55%, Ti 45%", "motion": "stretches Ti–O"}, {"frequency_cm-1": 606, "symmetry": "Bg", "relative_intensity": null, "raman_active": true, "kinetic_energy": "O 75%, Ti 25%", "motion": "stretches Ti–O"}, {"frequency_cm-1": 646, "symmetry": "Ag", "relative_intensity": null, "raman_active": true, "kinetic_energy": "O 90%", "motion": "stretches Ti–O"}, {"frequency_cm-1": 702, "symmetry": "Bu (⊥ b)", "relative_intensity": 26, "raman_active": false, "kinetic_energy": "O 81%, Ti 19%", "motion": "stretches Ti–O"}, {"frequency_cm-1": 758, "symmetry": "Bu (⊥ b)", "relative_intensity": 54, "raman_active": false, "kinetic_energy": "O 82%, Ti 18%", "motion": "stretches Ti–O"}, {"frequency_cm-1": 811, "symmetry": "Ag", "relative_intensity": null, "raman_active": true, "kinetic_energy": "O 77%, Ti 23%", "motion": "stretches Ti–O"}]}, "ground_state": {"method": "r²SCAN", "program": "dft", "energy_above_hull_meV_per_atom": 74, "magnetic_order": "none"}, "notes_on_the_results": {"notes": ["The Born charges, as means over directions and each element's atoms, are 2.68 for Ba, 3.66 for Ti and −2.12 for O. A line's dipole needn't follow from the mean Born charges, since their principal values run from 2.39 to 5.07 for Ti and from −3.68 to −1.01 for O."]}, "run_times": {"this_property": ["r²SCAN DFPT Γ-point phonons, permittivity and Born charges with their ground state (10 atoms, 60 k-points, further k-points of its own for the field's response): 14 s on 16 vCPUs (AMD EPYC)."]}}